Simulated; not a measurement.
{"formula": "C20H23N3O6S2", "space_group": "P1", "property": "Bader charges", "method": {"name": "r²SCAN+rVV10, with Bader's analysis of the density", "program": "our DFT code", "known_error": "In our tests on over 100 crystals, our DFT code's and VASP's mean charges of an element differed by 0.01 e in the median, and by about 0.3 e at most, in perchlorates, where our DFT code's match a calculation with all the electrons."}, "notes": ["Sites are numbered by element in the order of the structure's list, and are given only where an element's atoms differ by 0.05 e or more.", "A Bader charge is not an oxidation state: in a salt it's usually smaller, and in an alloy it also counts how the atoms share the space.", "Our own script averages the atoms' charges, and gives any maximum of the density on a bond between two like atoms of a non-metal or metalloid to those atoms."], "caution": "The crystal's structure or ground state is in some doubt; see the notes after the results.", "structure": {"cell": {"a": 7.448, "b": 7.794, "c": 9.884, "alpha": 105.81, "beta": 108.42, "gamma": 95.32}, "sites": [["C", "1a", 0, 0, 0], ["C", "1a", 0.0096, 0.4853, 0.6884], ["C", "1a", 0.1237, 0.0075, 0.2576], ["C", "1a", 0.1596, 0.0502, 0.1369], ["C", "1a", 0.1801, 0.5723, 0.3877], ["C", "1a", 0.2183, 0.5795, 0.1447], ["C", "1a", 0.3465, 0.1401, 0.1581], ["C", "1a", 0.4008, 0.1742, 0.0464], ["C", "1a", 0.5814, 0.2655, 0.0619], ["C", "1a", 0.6079, 0.7808, 0.0892], ["C", "1a", 0.6324, 0.3153, 0.5986], ["C", "1a", 0.635, 0.2944, 0.9458], ["C", "1a", 0.6783, 0.503, 0.636], ["C", "1a", 0.7777, 0.2131, 0.6046], ["C", "1a", 0.8222, 0.3894, 0.9913], ["C", "1a", 0.8246, 0.9141, 0.9881], ["C", "1a", 0.8685, 0.5902, 0.6811], ["C", "1a", 0.9187, 0.4384, 0.147], ["C", "1a", 0.9453, 0.9215, 0.2398], ["C", "1a", 0.9691, 0.2968, 0.6501], ["H", "1a", 0.01, 0.03, 0.9017], ["H", "1a", 0.084, 0.2204, 0.6549], ["H", "1a", 0.0785, 0.6287, 0.4386], ["H", "1a", 0.1509, 0.6631, 0.0779], ["H", "1a", 0.1678, 0.9544, 0.61], ["H", "1a", 0.2101, 0.4494, 0.4175], ["H", "1a", 0.2376, 0.0383, 0.3659], ["H", "1a", 0.2395, 0.4572, 0.0699], ["H", "1a", 0.313, 0.6733, 0.4324], ["H", "1a", 0.2995, 0.126, 0.9307], ["H", "1a", 0.3569, 0.6579, 0.2265], ["H", "1a", 0.3889, 0.9722, 0.6415], ["H", "1a", 0.4524, 0.1788, 0.2715], ["H", "1a", 0.4843, 0.2472, 0.5667], ["H", "1a", 0.4983, 0.8125, 0.0018], ["H", "1a", 0.5343, 0.2447, 0.8309], ["H", "1a", 0.5672, 0.5836, 0.6322], ["H", "1a", 0.5863, 0.8288, 0.1958], ["H", "1a", 0.6022, 0.6343, 0.0563], ["H", "1a", 0.7002, 0.8768, 0.8853], ["H", "1a", 0.8881, 0.4232, 0.9166], ["H", "1a", 0.9064, 0.7354, 0.7079], ["H", "1a", 0.9132, 0.8884, 0.3305], ["O", "1a", 0.2442, 0.7428, 0.7624], ["O", "1a", 0.2816, 0.0349, 0.6202], ["O", "1a", 0.336, 0.4859, 0.7549], ["O", "1a", 0.5552, 0.9189, 0.4068], ["O", "1a", 0.6473, 0.9364, 0.6695], ["O", "1a", 0.8856, 0.9024, 0.5474], ["N", "1a", 0.0994, 0.5319, 0.2258], ["N", "1a", 0.2103, 0.5774, 0.7386], ["N", "1a", 0.7972, 0.8746, 0.1062], ["S", "1a", 0.7114, 0.9719, 0.5523], ["S", "1a", 0.7727, 0.3629, 0.2348]], "relaxed_in": "r²SCAN+rVV10", "starting_structure": "a measured one from the Crystallography Open Database"}, "values": {"mean_charges_e": {"C": 0.09, "H": 0.14, "O": -1.08, "N": -0.76, "S": 1.81}, "charges_of_unlike_sites_e": {"C1": 0.01, "C2": 0.19, "C3": 0.0, "C4": 0.0, "C5": 0.33, "C6": 0.32, "C7": -0.01, "C8": -0.03, "C9": -0.21, "C10": 0.27, "C11": -0.03, "C12": 0.0, "C13": 0.0, "C14": -0.17, "C15": -0.01, "C16": 0.44, "C17": 0.0, "C18": 0.36, "C19": 0.42, "C20": 0.0, "H1": 0.08, "H2": 0.17, "H3": 0.05, "H4": 0.03, "H5": 0.61, "H6": 0.03, "H7": 0.13, "H8": 0.04, "H9": 0.09, "H10": 0.07, "H11": 0.1, "H12": 0.61, "H13": 0.05, "H14": 0.11, "H15": 0.08, "H16": 0.13, "H17": 0.1, "H18": 0.12, "H19": 0.07, "H20": 0.15, "H21": 0.07, "H22": 0.15, "H23": 0.16, "O1": -0.5, "O2": -1.23, "O3": -0.48, "O4": -1.41, "O5": -1.41, "O6": -1.42, "N1": -1.28, "N2": 0.35, "N3": -1.35, "S1": 3.44, "S2": 0.19}, "mean_basin_volumes_Å3": {"C": 10.6, "H": 5.6, "O": 17.4, "N": 10.0, "S": 16.4}}, "ground_state": {"method": "r²SCAN+rVV10", "program": "our DFT code", "energy_above_hull_meV_per_atom": 264, "magnetic_order": "none"}, "notes_on_the_results": {"notes": ["The remaining notes are on the crystal's structure and ground state.", "In our tests on crystals of molecules, so narrow a gap in r²SCAN+rVV10 was typically 25 to 40% narrower than HSE06's, which may itself be too narrow."]}, "run_times": {"this_property": ["Our DFT code, r²SCAN+rVV10 single point with Bader charges (54 atoms, 84 k-points): 45 s on 16 vCPUs (AMD EPYC)."]}}